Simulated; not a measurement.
{"formula": "Li2LaAcF8", "space_group": "I-4", "property": "Bader charges", "method": {"name": "r²SCAN, with Bader's analysis of the density", "program": "our DFT code", "known_error": "In our tests on over 100 crystals, our DFT code's and VASP's mean charges of an element differed by 0.01 e in the median, and by about 0.3 e at most, in perchlorates, where our DFT code's match a calculation with all the electrons."}, "notes": ["A Bader charge is not an oxidation state: in a salt it's usually smaller, and in an alloy it also counts how the atoms share the space.", "Our own script averages the atoms' charges, and gives any maximum of the density on a bond between two like atoms of a non-metal or metalloid to those atoms.", "The values leave out spin–orbit coupling.", "The remaining notes are on the crystal's structure and ground state.", "The gap of a halide in r²SCAN is typically 25 to 35% too narrow, by our tests.", "With spin–orbit coupling a gap in r²SCAN is usually too narrow, so it needn't be nearer the real one than the gap without."], "values": {"mean_charges_e": {"Li": 0.92, "La": 2.38, "Ac": 2.49, "F": -0.84}, "mean_basin_volumes_Å3": {"Li": 3.1, "La": 17.6, "Ac": 20.6, "F": 15.7}}, "structure": {"cell": {"a": 5.349, "c": 11.914}, "sites": [["Li", "2a", 0, 0, 0], ["Li", "2c", 0, 0.5, 0.25], ["La", "2b", 0, 0, 0.5], ["Ac", "2d", 0, 0.5, 0.75], ["F", "8g", 0.1388, 0.2289, 0.3312], ["F", "8g", 0.1512, 0.7277, 0.9242]], "relaxed_in": "r²SCAN", "starting_structure": "a calculated one from the Alexandria database"}, "ground_state": {"method": "r²SCAN", "program": "our DFT code", "energy_above_hull_meV_per_atom": 59, "magnetic_order": "none"}, "run_times": {"this_property": ["Our DFT code, r²SCAN single point with Bader charges (12 atoms, 245 k-points): 38 s on 4 vCPUs (Intel Xeon)."]}}